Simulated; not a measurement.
{"formula": "Ta4SiB", "space_group": "P4/mcc", "property": "Bader charges", "method": {"name": "r²SCAN, with Bader's analysis of the density", "program": "our DFT code", "known_error": "In our tests on over 100 crystals, our DFT code's and VASP's mean charges of an element differed by 0.01 e in the median, and by about 0.3 e at most, in perchlorates, where our DFT code's match a calculation with all the electrons."}, "notes": ["A Bader charge is not an oxidation state: in a salt it's usually smaller, and in an alloy it also counts how the atoms share the space.", "Our own script averages the atoms' charges, and gives any maximum of the density on a bond between two like atoms of a non-metal or metalloid to those atoms.", "Electrons between the atoms, as in an electride, count as an atom's unless the density has a maximum there.", "The values leave out spin–orbit coupling."], "values": {"mean_charges_e": {"Ta": 0.7, "Si": -1.24, "B": -1.54}, "mean_basin_volumes_Å3": {"Ta": 15.3, "Si": 16.1, "B": 11.3}}, "structure": {"cell": {"a": 5.971, "c": 4.973}, "sites": [["Ta", "8m", 0.1802, 0.3517, 0], ["Si", "2a", 0, 0, 0.25], ["B", "2c", 0.5, 0.5, 0.25]], "relaxed_in": "r²SCAN", "starting_structure": "a calculated one, made by putting other elements into a structure from the Materials Project or the Crystallography Open Database and relaxing it with the learned potential PET-OMat"}, "ground_state": {"method": "r²SCAN", "program": "our DFT code", "energy_above_hull_meV_per_atom": 13, "magnetic_order": "none"}, "run_times": {"this_property": ["Our DFT code, r²SCAN single point with Bader charges (12 atoms, 490 k-points): 43 s on 4 vCPUs (AMD EPYC)."]}}